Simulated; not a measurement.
{"subject": "Segregation of Si in place of Ni to the (101) twin boundary of NiSi (MnP type)", "series": ["Guests in place of Ni at the (101) twin boundary of NiSi (MnP type), in which the guest changes", "Si in place of Ni at the grain boundaries of NiSi (MnP type), in which the boundary changes"], "method": "Plane-wave PAW r²SCAN, at a cutoff of 480 eV, with no spin–orbit coupling, zero-point energy or entropy. The periodic cell has 224 sites and one guest for every 1.01 nm² of the boundary, 10.1 Å from its images. Its size is fixed, and its second boundary, whose atoms are held, is 13.3 Å away. The learned potential PET-MAD proposed forms at the boundary from 46 starts. r²SCAN relaxed 8 of those forms, mostly the likeliest to be lowest. The perfect crystal, in a cell of 96 sites, was searched likewise. The boundary has more symmetry than the whole cell, so some of the forms that were relaxed may be near copies. Only the lowest of any that match is listed. A guest beside a vacancy wasn't tried, and a large one may lie lower there. Relaxations ran to 0.015 eV/Å, looser than the program's default, on 4 k-points with a Gaussian smearing of 0.25 eV. Each energy is a single point on 21 k-points, at a smearing of 0.15 eV, with a search for lower electronic states, extrapolated to no smearing. In those the program solves a few k-points and interpolates to the rest, which isn't its default, and the search's trials take a coarser mesh. The other cells' meshes are about as dense. The other methods are such single points on r²SCAN's lowest structures, scaled to their own volume of NiSi: PBEsol (360 eV, lengths × 0.9978) and RPBE (360 eV, lengths × 1.0162). Neighbours are an element's atoms up to 1.25 times as far as its nearest. A segregation energy is a form's energy less that of the guest's lowest form in the perfect crystal, so a negative one means that the boundary binds it. Whether the guest would dissolve or precipitate isn't tested.", "known_errors": "In our tests on 6 cases in conducting compounds, twice the area moved the lowest segregation energy by 0.03 eV on average (3% of the mean size, and at most 0.05 eV), and the change in the work of separation by 0.02 eV on average (2% of the mean size, and at most 0.03 eV). Harder searches on other potentials found a form over 0.05 eV lower, in the bulk or at the boundary, in 1 of 20 random cases, and on the faces in 1 of 20. The wider cells were of NiAl, RuAl and TiN, the searches were in those, ZrN and TaN, and neither had a silicide or an antisite.", "lab_check": "Too few measurements could be compared to pass or fail our segregation energies in conducting compounds. Against the only one, a loosely measured free energy in NiAl, r²SCAN bound the guest too strongly, by 438% of the measured size.", "clean_boundary": {"method": "r²SCAN", "crystal": "MnP type", "disorientation_deg": 85.01, "energy_J_m2": 0.573, "excess_volume_A": 0.15, "work_of_separation_J_m2": 3.5, "roomiest_hole_radius_A": 2.06, "roomiest_hole_radius_in_the_bulk_A": 1.93, "repeat_in_coincidence_cells": 2, "found_by": "A search of 978 trials on interatomic potentials, ranked by the learned PET-MAD, varied the grains' slide, the boundary's number of atoms and its repeat, at the crystal's composition. r²SCAN relaxed the lowest candidates, and this is the lowest of those that ended soundly, or the simplest that ties with it."}, "in_the_perfect_crystal": [{"form": "in place of Ni", "r²SCAN": {"site_without_the_guest": {"neighbours": "6 Si at a mean 2.34 Å and 4 Ni at a mean 2.67 Å", "Voronoi_volume_A3": 11.5}, "guest_to_neighbours_A": {"Si": [2.39, 2.39, 2.4, 2.49, 2.53, 2.53], "Ni": [2.51, 2.58, 2.72, 2.73]}, "guest_Voronoi_volume_A3": 12.6, "largest_move_of_the_host_A": 0.18, "guest_Bader_charge_e": 0.16}}], "at_the_boundary": [{"form": "off its site, on the plane, with one Ni site (the roomiest) left empty 1.8 Å away", "r²SCAN": {"site_without_the_guest": {"neighbours": "5 Si at a mean 2.34 Å and 5 Ni at a mean 2.67 Å", "Voronoi_volume_A3": 12.2}, "guest_off_that_site_A": 1.77, "guest_to_neighbours_A": {"Ni": [2.28, 2.28, 2.36, 2.62], "Si": [2.52, 2.53, 2.53, 2.82, 2.84]}, "guest_Voronoi_volume_A3": 13.6, "largest_move_of_the_host_A": 0.98, "guest_Bader_charge_e": 0.2, "segregation_energy_eV": -1.86}}, {"form": "off its site, 0.3 Å from the plane, with one Ni site left empty 2.4 Å away", "r²SCAN": {"site_without_the_guest": {"neighbours": "6 Si at a mean 2.32 Å and 4 Ni at a mean 2.75 Å", "Voronoi_volume_A3": 11.7}, "guest_off_that_site_A": 2.36, "guest_to_neighbours_A": {"Ni": [2.19, 2.22, 2.32, 2.34], "Si": [2.51, 2.54, 2.58, 2.92]}, "guest_Voronoi_volume_A3": 12.9, "largest_move_of_the_host_A": 1.24, "guest_Bader_charge_e": 0.38, "segregation_energy_eV": -1.1}}, {"form": "off its site, on the plane, with one Ni site left empty 1.9 Å away", "r²SCAN": {"site_without_the_guest": {"neighbours": "6 Si at a mean 2.33 Å and 3 Ni at a mean 2.73 Å", "Voronoi_volume_A3": 11.8}, "guest_off_that_site_A": 1.85, "guest_to_neighbours_A": {"Ni": [2.19, 2.19, 2.46, 2.46], "Si": [2.4, 2.9, 2.94, 2.94]}, "guest_Voronoi_volume_A3": 14.2, "largest_move_of_the_host_A": 1.03, "guest_Bader_charge_e": 0.41, "segregation_energy_eV": -1.1}}, {"form": "in place of Ni, 1.9 Å from the plane (the tightest site)", "r²SCAN": {"site_without_the_guest": {"neighbours": "6 Si at a mean 2.29 Å and 3 Ni at a mean 2.54 Å", "Voronoi_volume_A3": 10.8}, "guest_to_neighbours_A": {"Ni": [2.38, 2.41, 2.41], "Si": [2.44, 2.46, 2.46, 2.46, 2.46, 2.47]}, "guest_Voronoi_volume_A3": 11.9, "largest_move_of_the_host_A": 0.2, "guest_Bader_charge_e": -0.02, "segregation_energy_eV": -0.69}}], "lowest_form": {"segregation_energy_eV": {"r²SCAN": -1.86, "PBEsol": -1.85, "RPBE": -1.59}, "agreement": "The methods agree on the sign. In r²SCAN, PBEsol and RPBE the boundary binds the guest. They span 0.27 eV, or 15% of the largest."}, "cohesion": {"method": "The cell is parted at the weakest cut that was found for the clean boundary (others may be as weak) by 13 Å of vacuum, with a dipole correction, and relaxed. The change in the work of separation is the guest's energy on the faces less that in its lowest form at the boundary (Rice and Wang's measure), so a positive one strengthens it and a negative one embrittles it. This is ideal brittle parting, with no plasticity, and it matters only as far as the guest gathers there. r²SCAN relaxed 3 of the potential's forms on the faces.", "lab_check": "Too few measurements could be compared to pass or fail our changes to cohesion in conducting compounds. r²SCAN had the right sign for 0 of 2 guests that mechanical tests find to strengthen NiAl's boundaries, or for 2 of 2 with the guest left where the cut finds it. No other compound was checked.", "doubts": ["Some of these results are doubtful; see the notes after them."], "with_the_guest_in_its_lowest_form_on_or_just_under_either_face": {"form": "in place of Ni, in the outermost plane of a face that ends in Ni and Si", "r²SCAN": {"site_without_the_guest": {"neighbours": "4 Si at a mean 2.24 Å and 1 Ni at a mean 2.57 Å"}, "guest_to_neighbours_A": {"Si": [2.33, 2.37, 2.37, 2.44], "Ni": [2.54]}, "largest_move_of_the_host_A": 0.18, "guest_Bader_charge_e": -0.06, "change_in_work_function_eV": -0.01, "segregation_energy_eV": -2.8}, "change_in_work_of_separation_eV_per_guest": {"r²SCAN": -0.94, "PBEsol": -0.8, "RPBE": -0.81}, "at_this_coverage": {"r²SCAN": {"J_m2": -0.15, "percent_of_the_clean_work": -4.3}}, "agreement": "The methods agree on the sign. In r²SCAN, PBEsol and RPBE it lowers the work of separation of the boundary. They span 0.14 eV, or 15% of the largest."}, "with_the_guest_left_where_that_cut_finds_it": {"form": "1.0 Å beyond the outermost plane of a face that ends in Ni and Si, with one Ni site left empty on the other face", "r²SCAN": {"site_without_the_guest": {"neighbours": "4 Si at a mean 2.24 Å and 2 Ni at a mean 2.46 Å"}, "guest_to_neighbours_A": {"Ni": [2.3, 2.3, 2.33], "Si": [2.49, 2.5, 2.76]}, "largest_move_of_the_host_A": 0.45, "guest_Bader_charge_e": 0.31, "change_in_work_function_eV": 0.02, "segregation_energy_eV": -2.66}, "change_in_work_of_separation_eV_per_guest": {"r²SCAN": -0.8, "PBEsol": -0.73, "RPBE": -0.69}, "at_this_coverage": {"r²SCAN": {"J_m2": -0.13, "percent_of_the_clean_work": -3.6}}, "agreement": "The methods agree on the sign. In r²SCAN, PBEsol and RPBE it lowers the work of this parting, which isn't the easiest. They span 0.11 eV, or 14% of the largest."}, "notes_on_the_results": {"doubts": ["So its faces are metastable, and the value of a guest that disturbs them is unsure by up to about 1.3 eV."]}}, "structure": {"about": "The lowest form at the boundary, relaxed in r²SCAN, in Å, from the guest outwards. The boundary is normal to z.", "cell": [[6.689, 7.559, 0.0], [-6.689, 7.559, 0.0], [0.0, 0.0, 26.658]], "atoms": "Si 0.00 0.00 0.00; Ni -2.22 0.28 -0.45; Ni -0.31 -1.18 -1.92; Ni 1.25 -1.26 1.56; Si -0.24 -2.50 0.03; Si -0.25 2.48 -0.40; Si 1.39 1.02 1.85; Ni -1.71 -1.25 1.54; Si -1.91 1.06 1.77; Si 1.42 0.35 -2.43; Ni -0.24 2.66 1.80; Si -1.93 0.39 -2.72; Ni 1.45 2.58 -1.88; Si 3.13 -1.64 0.14; Si -0.25 -1.57 3.24; Si 1.45 -2.71 -1.96; Ni -1.94 2.56 -1.88; Si 3.15 2.15 -0.46; Ni 3.11 -1.15 -2.03; Si -3.57 -1.64 0.15; Ni 1.72 -3.53 0.23; Si -1.96 -2.78 -1.99; Si -0.23 2.26 -3.36; Si -0.25 1.55 3.79; Ni -2.19 -3.56 0.22; Ni -0.19 0.06 -4.20; Ni 1.43 -0.03 3.96; Si -3.62 2.15 -0.39; Ni -3.56 -1.16 -2.05; Ni 1.56 4.02 0.22; Ni 3.04 2.55 1.74; Ni -1.92 -0.02 3.93; Si 1.43 -3.45 2.48; Ni -2.03 4.01 0.24; Si -0.25 -2.21 -3.98; Si 3.06 -1.50 3.09; Ni 4.61 0.22 -0.47; Si -1.94 -3.47 2.45; Ni -3.58 2.62 1.80; Si -3.54 -1.51 3.08; Si 1.44 4.15 2.48; Ni -5.03 0.22 -0.48; Si 3.14 2.27 -3.34; Si 3.11 1.55 3.79; Si 4.76 1.04 1.68; Ni -0.24 -4.92 1.66; Si -1.92 4.14 2.50; Ni 3.03 0.07 -4.23; Ni 4.84 -1.27 1.61; Si -3.59 1.56 3.78; Si 1.44 4.87 -1.97; Si -3.65 2.28 -3.37; Si 4.76 0.34 -2.73; Ni -0.26 -3.77 4.02; Ni 1.30 -5.04 -1.83; Si 3.09 -2.22 -4.01; Si -1.91 4.85 -1.96; Ni -3.58 0.07 -4.28; Ni -0.24 3.83 4.05; Si -5.25 1.04 1.70; Si -0.24 5.62 0.08; Ni -1.75 -5.07 -1.83; Ni -0.25 -1.51 5.45; Ni -5.31 -1.28 1.60; Ni 1.41 -3.77 -4.16; Ni 1.44 3.78 -4.16; Si -3.58 -2.22 -4.03; Si -5.25 0.34 -2.72; Ni -1.92 3.78 -4.16; Ni -1.91 -3.80 -4.18; Ni 1.42 -1.58 -5.58; Ni 1.44 2.20 5.37; Si 1.42 0.69 -5.80; Si -0.22 -6.01 -0.32; Ni -0.24 2.27 -5.63; Ni -1.92 2.20 5.36; Ni -1.91 -1.57 -5.59; Si -1.89 0.70 -5.78; Ni 4.77 -0.01 3.91; Ni 3.09 -3.72 4.03; Ni 3.11 3.83 4.01; Si -0.23 -5.33 -3.46; Si 1.43 -0.01 6.22; Ni 3.08 -1.51 5.40; Si -1.92 0.01 6.21; Ni -5.25 -0.01 3.91; Si 1.42 -3.10 5.59; Ni -3.58 -1.51 5.39; Si -0.24 5.33 -3.99; Si -1.92 -3.10 5.58; Ni -0.24 6.44 -1.98; Ni 3.10 2.27 -5.63; Si -0.23 6.03 3.18; Ni -3.59 2.27 -5.64; Si -0.24 -6.01 3.71; Si -0.24 1.93 6.93; Si 1.44 4.46 5.58; Si -0.24 -1.85 -7.16; Si -1.93 4.48 5.57; Ni 4.77 -1.58 -5.58; Si 4.75 0.68 -5.79; Si 1.43 3.78 -6.43; Si 1.43 -3.78 -6.43; Si -1.91 3.78 -6.42; Ni 1.42 -5.36 5.35; Si -1.92 -3.78 -6.44; Ni 6.45 0.03 -4.27; Ni -0.26 -5.29 -5.68; Ni -0.25 -0.28 7.77; Ni -1.91 -5.36 5.34; Si 4.77 -0.01 6.18; Si 3.11 1.92 6.92; Ni -5.26 -1.58 -5.59; Si -0.24 1.25 -7.75; Si -5.26 0.68 -5.83; Si -0.24 -2.55 7.55; Si 3.09 -1.85 -7.15; Si -3.60 1.93 6.92; Ni 1.43 -0.34 -7.94; Si -5.26 -0.01 6.18; Ni -0.24 6.05 5.42; Ni -1.91 -0.34 -7.90; Si -3.59 -1.85 -7.16; Ni 3.12 -0.28 7.76; Si 3.10 1.24 -7.75; Si 3.10 -2.54 7.53; Ni -3.59 -0.27 7.76; Ni 1.43 3.44 7.72; Ni -1.92 3.43 7.67; Si -3.59 1.24 -7.76; Si -3.59 -2.53 7.52; Ni -0.25 3.51 -7.99; Ni 1.43 -4.13 7.72; Ni -1.92 -4.13 7.68; Si -0.24 -5.64 6.92; Ni -0.25 -4.06 -8.00; Si -0.24 5.01 7.53; Si -0.25 5.71 -7.16; Ni 4.77 -0.35 -7.90; Ni 3.10 3.51 -8.00; Ni 1.43 -1.91 9.08; Ni -0.24 1.93 9.19; Ni -3.58 3.50 -7.99; Si 1.43 0.37 9.33; Ni -1.92 -1.88 9.08; Ni -5.26 -0.34 -7.95; Si -1.92 0.37 9.39; Ni 1.42 1.86 -9.30; Ni -0.24 -1.84 -9.42; Ni -1.92 1.90 -9.31; Ni 3.10 1.93 9.19; Si -0.25 -6.33 -7.77; Ni -3.60 1.94 9.19; Ni 3.09 -1.84 -9.42; Si 1.43 -3.41 -9.56; Ni -3.60 -1.84 -9.42; Si -1.92 -0.31 -10.13; Si 1.43 -0.34 -10.25; Si -1.92 -3.41 -9.62; Ni 4.77 -1.88 9.08; Si 1.42 4.15 -9.56; Si 4.78 0.37 9.39; Ni 4.77 1.90 -9.31; Ni -0.25 7.28 7.76; Si -1.92 4.15 -9.62; Si -1.92 3.47 9.90; Si 1.43 3.44 10.02; Si -5.27 0.37 9.33; Ni -0.24 -5.62 9.19; Ni 1.43 5.64 9.08; Si -0.24 -2.18 10.63; Si -1.92 -4.08 9.90; Si 1.43 -4.12 10.03; Si -0.24 1.59 -10.86; Ni 1.43 -5.70 -9.31; Ni -0.24 5.72 -9.42; Si 4.77 -0.30 -10.13; Si 3.10 -2.19 10.63; Si 3.09 1.59 -10.86; Ni 1.43 -0.67 11.31; Si -0.25 0.89 11.39; Si -3.59 -2.19 10.63; Si -5.26 -0.34 -10.26; Si -3.59 1.59 -10.86; Ni -1.92 -0.71 11.44; Ni -0.37 -0.57 -11.74; Si 3.10 0.89 11.39; Si -0.24 5.37 10.63; Ni -0.37 3.21 11.52; Si -3.58 0.89 11.39; Si -0.25 -2.89 -11.62; Ni 1.43 3.11 -11.53; Ni 3.23 -0.57 -11.74; Ni -1.92 3.06 -11.66; Ni -3.46 -0.57 -11.74; Ni -0.37 -4.35 11.52; Si 3.10 -2.89 -11.62; Ni 3.23 3.21 11.52; Si -0.24 -5.96 -10.86; Ni 4.77 -0.71 11.44; Ni -3.46 3.21 11.52; Ni 1.43 -4.45 -11.53; Ni -5.26 -0.67 11.31; Si -3.58 -2.89 -11.62; Si -0.25 4.67 -11.62; Ni -1.92 -4.49 -11.66; Ni 0.02 -2.10 12.87; Si -0.25 -6.67 11.39; Ni 0.02 1.68 -13.10; Si 1.43 -0.24 -13.14; Ni 2.84 -2.10 12.87; Si -1.92 0.42 -13.23; Si 1.43 3.53 12.91; Ni 2.84 1.68 -13.10; Si -1.92 -3.36 13.01; Ni -3.85 -2.10 12.87; Si 1.43 -4.02 12.91; Ni -0.37 6.99 -11.74; Ni -3.85 1.68 -13.10; Si -1.92 4.20 13.01; Ni 0.02 5.46 12.87; Si 4.77 0.42 -13.23; Si -5.26 -0.25 -13.14; Ni 0.02 -5.88 -13.10"}, "run_times": ["relaxations with the learned potential PET-MAD, which propose the guest's sites, 3 runs (96 to 224 atoms): 37 to 547 s each on 16 vCPUs (AMD EPYC, Intel Xeon).", "r²SCAN relaxation, 2 runs (96 atoms): 98 to 160 s each on 8 vCPUs (AMD EPYC).", "r²SCAN single point, with a search for lower electronic states, in the DFT code, 2 runs (96 atoms): 336 to 422 s each on 8 vCPUs (AMD EPYC).", "PBEsol stresses of the perfect crystal, for its lattice, in the DFT code (8 atoms): 54 s on 16 vCPUs (AMD EPYC).", "PBEsol single point, with a search for lower electronic states, in the DFT code, 2 runs (96 atoms): 165 to 227 s each on 8 vCPUs (AMD EPYC).", "RPBE stresses of the perfect crystal, for its lattice, in the DFT code (8 atoms): 49 s on 16 vCPUs (AMD EPYC).", "RPBE single point, with a search for lower electronic states, in the DFT code, 2 runs (96 atoms): 156 to 180 s each on 8 vCPUs (AMD EPYC).", "r²SCAN relaxation, 15 runs (224 atoms): 12 to 26 s each on one H200.", "r²SCAN relaxation, 6 runs (224 atoms): 221 to 472 s each on 16 vCPUs (AMD EPYC, Intel Xeon).", "r²SCAN single point, with a search for lower electronic states, in the DFT code, 9 runs (224 atoms): 48 to 88 s each on one H200.", "r²SCAN single point, with a search for lower electronic states, in the DFT code (224 atoms): 52 s on one H100.", "PBEsol single point, with a search for lower electronic states, in the DFT code, 3 runs (224 atoms): 31 to 37 s each on one H200.", "PBEsol single point, with a search for lower electronic states, in the DFT code, 2 runs (224 atoms): 30 to 38 s each on one H100.", "RPBE single point, with a search for lower electronic states, in the DFT code, 5 runs (224 atoms): 31 to 42 s each on one H200.", "r²SCAN relaxation (224 atoms): 20 s on one H100."]}